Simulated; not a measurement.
{"formula": "Cs2Sc2Sb2O7", "space_group": "P-3m1", "property": "relaxed structure and formation energy", "method": {"name": "r²SCAN", "program": "dft", "known_error": "On oxides and halides in our tests, it missed measured formation enthalpies by 0.07 eV per atom and volumes by 1% on average. Its competing phases and elements may have used any of our builds. Put on one zero, their energies agreed within 0.13 meV per atom in nine of ten, but about one magnetic run in fifty ended in another state."}, "notes": ["A learned potential took the relaxation's first steps, and DFT finished it. No distortion of lower symmetry was looked for, except any that an order of spins or orbitals brings, so the crystal may be unstable against one.", "The values with spin–orbit coupling rest on a further run, with no atom moved. All the others leave it out.", "The hull is built from a list of measured and predicted phases of these elements, in the same method. Most of those were relaxed by a learned potential and then loosely by DFT, which in a few left the potential's cell as it was.", "In our tests the cohesive energies of 22 transition metals missed by 0.4 eV per atom on average, and a compound carries its elements' errors in proportion.", "A label such as O1 counts that element's sites, in the structure's order.", "The formation energy is relative to bcc Cs, hcp Sc (ferromagnetic in r²SCAN, unlike the real metal; the moments lower that metal by about 40 meV per Sc atom), rhombohedral Sb and O₂ molecules.", "Our list of phases has no other structure of this formula, so none was compared.", "The gap in r²SCAN is typically 20 to 30% too narrow, by our tests."], "structure": {"cell": {"a": 6.16, "c": 8.994}, "sites": [["Cs", "2d", "1/3", "2/3", 0.4033], ["Sc", "2c", 0, 0, 0.211], ["Sb", "2d", "1/3", "2/3", 0.831], ["O", "1a", 0, 0, 0], ["O", "6i", 0.1775, 0.8225, 0.7169]], "relaxed_in": "r²SCAN", "before_relaxation": {"source": "a calculated one from the Open Quantum Materials Database", "space_group": "P-3m1", "cell": {"a": 6.138, "c": 8.756}, "sites": [["Cs", "2d", "1/3", "2/3", 0.4014], ["Sc", "2c", 0, 0, 0.2168], ["Sb", "2d", "1/3", "2/3", 0.8329], ["O", "1a", 0, 0, 0], ["O", "6i", 0.1778, 0.8222, 0.7112]]}}, "values": {"formation_energy_eV_per_atom": -2.429, "energy_above_hull_meV_per_atom": 61, "cohesive_energy_eV_per_atom": 5.07, "band_gap_eV": 3.96, "gap_is_direct": false, "least_direct_gap_eV": 4.1, "density_g_per_cm3": 4.0, "volume_Å3_per_atom": 22.74, "magnetic_order": "none", "formation_energy_with_spin_orbit_eV_per_atom": -2.424, "band_gap_with_spin_orbit_eV": 3.95, "least_direct_gap_with_spin_orbit_eV": 4.1, "dimensions_of_bonding": 3, "is_polar": false, "nearest_neighbours_Å": {"Sc–O": 1.9, "Sb–O": 1.95, "Cs–O": 3.27}, "neighbours": {"Cs": "9 O at 3.27 Å", "Sc": "4 O (1 at 1.90 and 3 at 2.00 Å) [ScO₄ tetrahedron]", "Sb": "3 O at 1.95 Å [SbO₃ trigonal pyramid]", "O1": "2 Sc at 1.90 Å (180° apart)", "O2": "1 Sb at 1.95 Å, 1 Sc at 2.00 Å (Sb–O–Sc 129°) and 3 Cs at 3.27 Å"}, "shortest_distances_of_other_pairs_Å": {"Sc–Sb": 3.58, "Sc–Sc": 3.8, "Cs–Sb": 3.85, "Cs–Sc": 3.95, "Cs–Cs": 3.96}, "lowest_mixture_of_other_formulas": [{"formula": "CsSbO2", "space_group": "C2/c", "share_of_atoms": 0.615, "formation_energy_eV_per_atom": -1.635, "structure_is_from": "the Materials Project"}, {"formula": "Sc2O3", "space_group": "Ia-3", "share_of_atoms": 0.385, "formation_energy_eV_per_atom": -3.857, "structure_is_from": "the Materials Project"}], "energy_above_that_mixture_meV_per_atom": 61}, "notes_on_the_results": {"notes": ["Through its 4 O, Sc shares corners with 1 Sc (Sc–O–Sc 180°) and 3 Sb. Through its 3 O, Sb shares corners with 3 Sc. That count leaves out Cs.", "No moments survive from a start with parallel spins.", "The band gap is indirect, from Γ to K. The least direct gap lies at K."]}, "run_times": {"relaxation_and_ground_state": ["The learned potential PET-MAD, first guess at the structure, which DFT may not use (13 atoms): 13 s on 4 vCPUs (Intel Xeon).", "r²SCAN single point, 3 runs (13 atoms): from 5 s (36 k-points) to 10 s (144 k-points) on 4 vCPUs (Intel Xeon), summing to 25 s.", "r²SCAN relaxation (13 atoms, 36 k-points, 6 steps): 10 s on 4 vCPUs (Intel Xeon).", "r²SCAN single point with band energies, 2 runs (13 atoms, 36 k-points): 8 s (bands at 8 k-points) and 15 s (bands at 47 k-points) on 4 vCPUs (Intel Xeon).", "r²SCAN+SOC single point with band energies (13 atoms, 36 k-points, bands at 9 k-points): 11 s on 16 vCPUs (Intel Xeon).", "Together these used 7.7 vCPU-minutes."]}}